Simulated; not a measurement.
{"film": "amorphous In–W–Zn oxide (In:W:Zn = 3:1:2)", "defect": "an oxygen vacancy", "series": "Oxygen vacancies in amorphous In–W–Zn oxide (In:W:Zn = 3:1:2), from site to site", "method": "Plane-wave PAW DFT in our DFT code, at the one k-point (¼, ¼, ¼) and at the film's own fixed lattice. r²SCAN found the structures, with the middle of a smooth cutoff at 330 eV in the searches and then at 540 eV. HSE06, DD-PBE0 and HISS are single points at those structures, at 510 eV. DD-PBE0 has 1/ε∞ = 0.254 of exact exchange, by the film's calculated ε∞, and HISS is a double range-separated hybrid. An even number of electrons was relaxed without spin, and then tested for a lower magnetic state in r²SCAN, but in the hybrids' single points only at saddles with a narrow gap, and where W has about a fifth or more of r²SCAN's highest filled level. \"HSE06, relaxed\" is no single point, but has each structure converged again in HSE06. At each charge DFT relaxed starting structures about the site, and for a full shell that stayed there a learned potential proposed more. The lowest form at the site was taken, which needn't be the lowest in the cell. Where hops were searched, it then settled, step by step, into any lower minimum that it reaches with its electrons kept, either over less than 0.2 eV or, if that minimum is no hop away, by a way no higher than its lowest hop. Values are for the settled form unless they say otherwise. No search was made for single electrons on one or two W ions, which r²SCAN may not hold. A vacancy lies at that O site of the perfect film which is left over when all O are matched to those by the least movement, so it can move while trapped electrons stay on some of the same metals. An ionised one often settles at another site, and its main level then includes that move. Annealing, which wasn't done, would let an ionised one find lower sites and the glass close up further about it, and so raise its levels. Where no other start held two electrons, some moved metals or an O by 1 to 3 Å to make room for them, and how fast such a form arises is unknown. A formation energy has the Fermi level at the conduction edge, counts O from ½O₂ and H from ½H₂ at rest, and has Kumagai and Oba's correction for a charge's images. A level (q/q′) is the Fermi level at which those charges tie. Levels are counted from the same method's conduction edge in the perfect cell, with its atoms at rest, so a negative one is in the gap and a positive one in the band. That edge is at Γ, from a 2×2×2 mesh. Electrons that spread over more than a quarter of the atoms are the band's, and give no value. Atoms' shares and charges, lengths and harmonic wavenumbers are r²SCAN's. A free energy adds the ideal gas and three modes for each atom that comes or goes, and no other change in the film's vibrations or edges. To see whether the glass itself had relaxed, each full shell's form was undone, with any missing O put back in the best of up to 25 holes. A form one hop away wasn't, and may include such a gain. It's the end of one of the lowest few hops, and others may end lower. A metal counts as bonded to O and to H within 2.65 and 2.45 Å for In, 2.55 and 2.25 Å for W and 2.5 and 2.25 Å for Zn. A bond to O is broken or made if it passes that by 0.15 Å on both sides. Coordinates are in Å from the O, the vacant site, the H or the middle of two H.", "film's_making": "The film is modelled by 6 cubic and periodic cells of 155 atoms, with no surface and no hydrogen of their own. They're fully oxidised (In at +3, W at +6, Zn at +2), so no cation dopes them, and they have no carriers. A learned potential cooled each from a melt, at 30 K/ps from 1,900 to 700 K, at no pressure. Its cations began mixed at random, and cells so small can't show whether they would separate. r²SCAN relaxed the cells to zero pressure, though a cube keeps a shear stress, mostly of 1 to 2 GPa, and aged them: it put a vacancy (neutral, and +2) or a proton at each O, or a hydride beside each metal atom, relaxed, undid that and relaxed again, and kept forms that were over 0.04 eV lower with no O–O or metal–metal bond. A wider search can still find lower ones. A sputtered or ALD film isn't made so, and its structure may differ.", "known_errors": "A random sample of defects was repeated, across some tens of amorphous oxides of In or Sn with various other cations. At the same structures, 34 r²SCAN levels differed in VASP by 0.03 eV, and 70 formation energies by 0.05 (root mean squares; 2 and 4% of the gap). From each method's conduction edge, 136 levels lay on average 0.53 eV higher in r²SCAN than in the RPA with G₀W₀'s edge, and 0.38 higher in HSE06 (20 and 14% of G₀W₀'s gap). DD-PBE0's and HISS's differed from the RPA's by 2 and 4% of it (root mean squares), though their gaps are 19 and 23% wider. None of those was a one-electron level, or that of a hydroxyl's own search. The following tests are of the same methods in amorphous In–Ga–Zn oxides, and not in this film. At 34 sites r²SCAN's search was repeated with twice the effort and another seed. Of their 60 forms, 49 kept their energy within 0.05 eV. Seven came out lower, by up to 0.4 eV (about 30% of r²SCAN's gap), and four higher, by up to 0.75. Forms in five compositions were relaxed again in cells eight times as large, in r²SCAN at the lower cutoff and with no new search. Some bare vacancies then gave their electrons to the band, and fell by 0.4 to 1.5 eV (30% of r²SCAN's gap or more), so the small cell can hold forms that a film wouldn't. They were all three neutral ones whose filled level lay within 0.3 eV of the conduction edge, three of 13 from there to 0.7, and seven of nine at +1 within 0.6, but none of 13 deeper forms. With electrons kept at the defect, 39 levels moved by 0.05 eV (root mean square; 4% of that gap), and 81 formation energies by 0.06, but 20 others, in which more than five atoms move over 0.5 Å, by 0.18 (15%). Where the ionised vacancy barely stays at its site, how far it settles depends on the search. ", "lab_check": "Nothing that this method gives for defects in this film has been checked against measurements. Against six measured amorphous oxides with Sn or Mg, HSE06's gaps were on average 31% too narrow, and HISS's and DD-PBE0's 12 and 15% off (root mean squares). What follows is of the same method in oxides of In, Ga and Zn alone. We found no measured thermodynamic level or formation energy of this defect in an amorphous film, so those and their trends with composition are unchecked. In crystalline ZnO, each method makes the vacancy deep, with no stable +1 charge, as is observed. Its filled level's depth there was 32% (1.0 eV) less than its absorption peak's energy in HSE06, which misses our bar of 0.8 eV, and 9 to 11% less in DD-PBE0 and HISS. With no bar set, 53 neutral vacancies' filled levels in amorphous InGaZnO₄ were compared with the mean optical depths of states in two sorts of transistor, which were put down to vacancies only by comparison with DFT. On average HSE06's were 17 and 31% too shallow, DD-PBE0's 36 and 13% too deep, and HISS's within 15%. HSE06's gap of amorphous InGaZnO₄ is 21% under measured ones, and DD-PBE0's and HISS's are 8 to 9% over.", "cell": {"atoms": "In30 W10 Zn20 O95", "side_Å": 12.66, "film's_density_g/cm³": 6.67}, "site": "cell 4, site 132 (In3Zn), an O that was chosen at random, apart from its cell's others, but its defect then led to a lower form of the cell, in which it needn't be a typical one", "that_O_in_the_perfect_film": {"its_metals_(and_how_many_O_each_has)": "Zn at 1.97 Å (4 O), In at 2.05 Å (5 O), In at 2.13 Å (6 O), In at 2.18 Å (7 O)", "Bader_charge_e": -1.28, "electron's_potential_energy_over_the_mean_at_O_eV": 0.18, "atoms_within_3.5_Å_xyz": "O 0.00 0.00 0.00; Zn -0.85 -0.87 1.55; In 0.65 -1.07 -1.62; In -0.79 1.86 -0.68; In 1.82 0.46 1.12; O 0.77 2.33 1.03; O 2.32 -1.33 -0.29; O 0.30 0.21 2.77; O -1.67 0.70 -2.24; O -2.02 1.75 1.09; O -2.03 -2.07 -0.84; O -0.72 -2.76 1.45; O 1.71 0.25 -2.83; O -2.75 -0.60 1.86; O 0.53 -3.20 -0.96; O 0.65 2.86 -1.79"}, "cell's_gap_eV": {"r²SCAN": 1.9, "HSE06": 2.96, "DD-PBE0": 3.71, "HISS": 3.83, "HSE06, relaxed": 3.0}, "calculated_static_permittivity_in_the_correction": 18.7, "charges": [{"charge": "+2", "starting_structures": "31, of which 3 went to another place or bonding", "film's_change": {"furthest_move": "Zn by 0.92 Å", "move_over_0.5_Å": "7 Zn, 9 O, 5 In and 1 W", "bonds_broken": "7 In–O, 1 W–O and 4 Zn–O", "bonds_made": "6 In–O and 6 Zn–O"}, "atoms_within_3.5_Å_xyz": "In 0.24 -0.61 -1.56; O 1.82 -1.14 -0.22; Zn -1.06 -1.16 1.72; In 1.94 0.35 1.31; O 0.76 2.06 1.02; O -1.40 0.78 -1.93; O -1.50 -1.83 -0.96; O 0.25 -0.12 2.61; In -0.85 2.51 -0.37; O -1.97 1.56 1.18; O 1.82 0.49 -2.42; O -0.59 -2.93 1.33", "formation_energy_eV": {"r²SCAN": 3.62, "HSE06": 3.94, "DD-PBE0": 4.65, "HISS": 5.15, "HSE06, relaxed": 3.99}, "of_which_the_images'_correction_in_r²SCAN_eV": 0.2, "a_lower_form_one_hop_away": {"hop": "the vacancy moves", "barrier_in_r²SCAN_eV": 0.51, "formation_energy_eV": {"r²SCAN": 3.52, "HSE06": 3.77, "DD-PBE0": 4.48, "HISS": 4.86, "HSE06, relaxed": 3.81}}}, {"charge": "+1", "starting_structures": "5, of which 1 gave electrons to the conduction band", "trapped_electrons": {"of_the_highest_filled_level": "In with 5 O has 16% (and gains 0.30 e), Zn with 3 O has 5% (and gains 0.07 e)", "closest_of_those_metals": "In–Zn at 3.38 Å, against 3.52 in the perfect film"}, "film's_change": {"furthest_move": "Zn by 0.92 Å", "move_over_0.5_Å": "6 Zn, 11 O, 5 In and 1 W", "bonds_broken": "7 In–O, 1 W–O and 4 Zn–O", "bonds_made": "6 In–O and 6 Zn–O"}, "trapped_electrons'_Kohn–Sham_level_eV": {"r²SCAN": -0.23, "HSE06": -0.58, "DD-PBE0": -1.24, "HISS": -0.86, "HSE06, relaxed": -0.92}, "formation_energy_eV": {"r²SCAN": 3.7, "HSE06": 3.83, "DD-PBE0": 4.22, "HISS": 4.82, "HSE06, relaxed": 3.85}, "of_which_the_images'_correction_in_r²SCAN_eV": 0.04}, {"charge": "0", "starting_structures": "36, of which 1 trapped their charge elsewhere in the film", "trapped_electrons": {"of_the_highest_filled_level": "In with 4 O has 19% (and gains 0.74 e), Zn with 3 O has 10% (and gains 0.22 e), In with 5 O has 6% (and gains 0.18 e)", "closest_of_those_metals": "In–Zn at 2.96 Å, against 3.52 in the perfect film"}, "film's_change": {"furthest_move": "Zn by 0.71 Å", "move_over_0.5_Å": "1 Zn and 1 In", "bonds_made": "1 Zn–O"}, "atoms_within_3.5_Å_xyz": "In 0.35 -0.77 -1.32; Zn -0.80 -0.89 1.41; In -0.77 1.93 -0.69; In 1.92 0.45 1.18; O 0.74 2.21 0.95; O 2.22 -1.23 -0.20; O 0.28 0.18 2.69; O -1.66 0.71 -2.22; O -2.02 1.73 1.04; O -2.05 -2.05 -0.83; O 1.79 0.28 -2.63; O -0.77 -2.79 1.48; O -2.70 -0.61 1.83; O 0.52 -3.24 -0.89", "trapped_electrons'_Kohn–Sham_level_eV": {"r²SCAN": -0.87, "HSE06": -1.44, "DD-PBE0": -2.14, "HISS": -1.89, "HSE06, relaxed": -1.55}, "formation_energy_eV": {"r²SCAN": 3.67, "HSE06": 3.49, "DD-PBE0": 3.52, "HISS": 4.07, "HSE06, relaxed": 3.5}}], "level_(+2/0)_from_the_conduction_edge_eV": {"r²SCAN": 0.03, "HSE06": -0.22, "DD-PBE0": -0.56, "HISS": -0.54, "HSE06, relaxed": -0.24}, "that_level_with_the_lower_forms_one_hop_away_eV": {"r²SCAN": 0.08, "HSE06": -0.14, "DD-PBE0": -0.48, "HISS": -0.4, "HSE06, relaxed": -0.16}, "stable_charge_at_the_conduction_edge,_before_any_hop": {"r²SCAN": "+2", "HSE06": "0", "DD-PBE0": "0", "HISS": "0", "HSE06, relaxed": "0"}, "those_methods_agree_on_it": false, "levels_with_every_charge_at_the_chosen_site_eV": {"(+2/+1)": {"r²SCAN": 0.08, "HSE06": -0.11, "DD-PBE0": -0.43, "HISS": -0.33, "HSE06, relaxed": -0.14}, "(+1/0)": {"r²SCAN": -0.02, "HSE06": -0.34, "DD-PBE0": -0.7, "HISS": -0.76, "HSE06, relaxed": -0.35}}, "correlation_energy_U_there,_the_second_electron's_level_less_the_first's_eV": {"r²SCAN": -0.11, "HSE06": -0.23, "DD-PBE0": -0.26, "HISS": -0.43, "HSE06, relaxed": -0.2}, "notes": ["Adding this defect and undoing it lowered the cell by 0.15 eV in r²SCAN, so the search began again from the lower cell, in which the chosen O may have moved, and all values are counted from that.", "At charge +2, the film doesn't go back once the defect is undone, but in r²SCAN stays 0.22 eV over where it began.", "At charge +1, in r²SCAN and HSE06, the highest filled level lies over the conduction edge or within 0.6 eV of it, so in a larger cell the band may take its electrons."], "note_on_the_runs": "A run of rough relaxations has up to four, with the time of all and the steps of the longest.", "run_times": ["rough r²SCAN relaxations of a search, in our DFT code, 62 runs (154 to 155 atoms): 104 to 2,617 s each on 4 vCPUs (AMD EPYC, Intel Xeon).", "relaxations with a learned potential, and not DFT, 3 runs (154 atoms): 6 to 9 s each on one shared H100.", "r²SCAN relaxation and single point, in our DFT code, 7 runs (154 to 155 atoms): 254 to 756 s each on 8 vCPUs (AMD EPYC, Intel Xeon).", "single points in HSE06, DD-PBE0, HISS, with the search for lower states, in our DFT code, 4 runs (154 to 155 atoms): 48 to 110 s each on one H100.", "HSE06 relaxation and single point, in our DFT code, 4 runs (154 to 155 atoms): 23 to 73 s each on one H100.", "the molecule O₂ in each method, in our DFT code (2 atoms): 59 s on one H200.", "r²SCAN force constants by finite differences, in our DFT code (155 atoms): 241 s on 8 vCPUs (Intel Xeon).", "single points in r²SCAN, HSE06, DD-PBE0, HISS, with the search for lower states, in our DFT code (155 atoms): 126 s on one H100.", "single points in HSE06, with the search for lower states, in our DFT code (155 atoms): 39 s on one H100."]}